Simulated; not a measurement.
{"formula": "FeCo3", "space_group": "Fm-3m", "property": "lattice thermal conductivity", "of": {"temperature_K": 300}, "method": {"name": "the phonons' Boltzmann equation with three-phonon, four-phonon and isotope scattering but none by electrons or spins, and wave-like tunnelling between branches, on forces from r²SCAN", "program": "The DFT code, phono3py 4.13 and FourPhonon 1.3, with our own scripts for the force constants", "known_error": "In our test on six metals, against the lattice's part in published calculations that have the electrons' scattering, three came within 15% and three were about 2 to 4 times too high, and four carbides and nitrides that we checked for their high values were 4 to 9 times too high."}, "notes": ["The conductivity is the ordered model's. Scattering by disorder is left out, so the disordered alloy's may be several times lower, above all where it mixes unlike masses.", "The conductivity is a mean over directions, for the perfect lattice as it is at 0 K, whether or not that survives to this temperature.", "The force constants were fitted to the forces in 72 randomly displaced supercells, without the long-range forces of Born charges, which need a gap.", "The forces are those of the ferromagnetic state that was calculated, at 0 K. Heat that the spins carry is left out, and so is their scattering of phonons. That scattering would lower the lattice's part, above all where the spins are disordered.", "In r²SCAN the crystal has no gap, or one of under 0.1 eV. Heat that electrons carry, which is most of a good metal's, is left out, and so is their scattering of phonons. In our test, InAs, InSb and black phosphorus, whose calculated gaps are under 0.1 eV, came within 13% of their measured conductivities. Cu, TiC and θ-TaN came within 15% of the lattice's part in published calculations that have that scattering, but W was 4 times as high. Al was about 2 to 3.5 times as high as published even without it. TiN, HfN, TaC and NbC, which were checked for their high values, were 4 to 9 times as high as published lattice parts.", "The strongest bonds set the cubic forces' share, which says little of a loosely held atom.", "The carriers' medians are weighted by the heat that each mode carries, and that of the free path needn't be the product of the other two. These medians follow whichever modes still carry the heat, so more scattering can raise them.", "Branches are counted from the lowest at each wavevector.", "The phonons' mesh has 3,375 wavevectors, and a listed mode's share of the heat is that of all its equivalent wavevectors together. The modes nearest Γ also stand for the longer waves that the mesh misses, so their shares, and those of the lowest frequencies, depend on the mesh. The four-phonon rates are sampled at random, so the lifetime and share of a mode that is scattered mostly that way can be far off.", "Tunnelling between branches is in the conductivity, and is left out of the shares of the heat and of the medians. Tunnelling isn't calculated again for any figure in grains, with one isotope or without four-phonon scattering.", "The grains' walls are taken to scatter every phonon.", "The heat capacity and the diffusivity too are the vibrations' alone.", "The supercells' electrons are smeared by 0.2 eV, which weakens any anomaly that comes from the Fermi surface.", "Wavevectors q are in the reciprocal axes of the conventional cell.", "The remaining notes are on the crystal's structure and ground state.", "r²SCAN puts the magnetic metals Cr, Fe and Co too low in energy beside many of their compounds, so one that has been made can seem unstable, most of all where that element is among its competing phases.", "r²SCAN can give a metal moments that are too large, or that the real one lacks, and can choose the wrong order."], "values": {"conductivity_W_per_m_K": 40, "isotopically_pure_conductivity_W_per_m_K": 41, "conductivity_in_100_nm_grains_W_per_m_K": 29, "lattice_thermal_diffusivity_mm2_per_s": 12, "isochoric_heat_capacity_MJ_per_m3_K": 3.39, "heat_carriers": {"median_free_path_nm": 27, "median_speed_km_per_s": 2.5, "median_lifetime_ps": 11, "percent_of_heat_capacity_that_carries_half_the_heat": 12}, "frequency_below_which_heat_is_carried_cm-1": {"50%": 173, "90%": 232}, "percent_of_heat_by_frequency_cm-1": {"0 to 25": 2, "25 to 50": 6, "50 to 75": 4, "75 to 100": 6, "100 to 125": 7, "125 to 150": 13, "150 to 175": 14, "175 to 200": 19, "200 to 225": 16, "225 to 250": 10, "over 250": 3}, "percent_of_heat_by_branch": {"1": 16, "2": 15, "3": 22, "4": 7, "5": 12, "6": 8, "7 to 12": 21}, "modes_that_carry_the_most_heat": [{"branch": 3, "at": "q = (1/15, 1/15, 1/15)", "equivalent_wavevectors": 8, "frequency_cm-1": 46, "speed_km_per_s": 6.7, "lifetime_ps": 38, "percent_of_heat": 1.7}, {"branch": 3, "at": "q = (2/15, 0, 0)", "equivalent_wavevectors": 6, "frequency_cm-1": 45, "speed_km_per_s": 5.6, "lifetime_ps": 73, "percent_of_heat": 1.6}, {"branch": 3, "at": "q = (1/3, 1/5, 1/15)", "equivalent_wavevectors": 48, "frequency_cm-1": 143, "speed_km_per_s": 5.6, "lifetime_ps": 11, "percent_of_heat": 1.5}, {"branch": 3, "at": "q = (1/5, 1/15, 1/15)", "equivalent_wavevectors": 24, "frequency_cm-1": 82, "speed_km_per_s": 6.3, "lifetime_ps": 13, "percent_of_heat": 1.1}, {"branch": 5, "at": "q = (7/15, 1/3, 1/15)", "equivalent_wavevectors": 48, "frequency_cm-1": 199, "speed_km_per_s": 4.3, "lifetime_ps": 12, "percent_of_heat": 1.0}, {"branch": 1, "at": "q = (1/15, 1/15, 1/15)", "equivalent_wavevectors": 8, "frequency_cm-1": 22, "speed_km_per_s": 3.2, "lifetime_ps": 83, "percent_of_heat": 0.9}, {"branch": 2, "at": "q = (1/15, 1/15, 1/15)", "equivalent_wavevectors": 8, "frequency_cm-1": 22, "speed_km_per_s": 3.2, "lifetime_ps": 83, "percent_of_heat": 0.9}, {"branch": 3, "at": "q = (4/15, 4/15, 2/15)", "equivalent_wavevectors": 24, "frequency_cm-1": 149, "speed_km_per_s": 5.5, "lifetime_ps": 13, "percent_of_heat": 0.8}], "heat_capacity_weighted_anharmonic_linewidth_percent_of_frequency": 0.4, "cubic_forces_at_classical_thermal_displacements_percent_of_harmonic": 14, "four_phonon_percent_of_heat_carrying_phonons_scattering": 20, "tunnelling_percent_of_conductivity": 1}, "structure": {"cell": {"a": 5.634}, "sites": [["Fe", "4a", 0, 0, 0], ["Co", "4b", 0.5, 0.5, 0.5], ["Co", "8c", 0.25, 0.25, 0.25]], "relaxed_in": "r²SCAN", "starting_structure": "an ordered model of a disordered alloy, made by putting other elements into a structure from the Materials Project or the Crystallography Open Database and relaxing it with the learned potential PET-OMat"}, "ground_state": {"method": "r²SCAN", "program": "dft", "energy_above_hull_meV_per_atom": 29, "magnetic_order": "ferromagnetic"}, "notes_on_the_results": {"notes": ["The conductivity would be 39% higher without four-phonon scattering, and 12% lower in the relaxation-time approximation.", "Our own correction for the longest sound waves, which phono3py's mesh samples poorly, gives 3% of the conductivity.", "A separate calculation of its harmonic spectrum, by frozen waves, found no imaginary mode at its own wavevectors."]}, "run_times": {"this_property": ["Drawing of randomly displaced supercells: 1 s on 4 vCPUs (AMD EPYC).", "r²SCAN single point, 76 runs (spin-polarised): from 15 s (16 atoms, 96 k-points) to 3.0 min (32 atoms, 120 k-points) on 16 vCPUs (AMD EPYC), summing to 69 min.", "phono3py and FourPhonon, phonon Boltzmann transport with three-phonon scattering and randomly sampled four-phonon processes, after a fit of force constants to given forces (4 atoms, 3,375 three-phonon q-points): 98 s on 16 vCPUs (Intel Xeon).", "Together these used 19 vCPU-hours."]}}